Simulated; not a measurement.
{"formula": "CoFeCl4", "space_group": "P-42c", "property": "orbital make-up of the electronic states", "method": {"name": "r²SCAN+U+rVV10 (U = 2.3 eV on Co and 2.5 eV on Fe), with Löwdin's projections of the states", "program": "our DFT code", "known_error": "In our tests on eleven compounds of Cr to Ni, VASP's U, which acts on other orbitals than our DFT code's, gave the d states 1 to 9 points more of the valence edge, in one made the lowest empty state another band's, and moved the d states' centre up by up to 0.4 eV and the anion's p down by up to 0.6 in the five where those were compared, while another choice of orbitals often changes a share by 10 to 60% of itself."}, "notes": ["Our DFT code projects the states on free atoms' orbitals, made orthogonal by Löwdin's method, and our own script averages over energy, so counts and shares are approximate.", "A shell's centre is the mean energy of the middle 80% of its filled states, over all its element's atoms, and its marks are the means around their 10% and 90% points. Its count includes its share of the bonds, so a formally empty shell has one too.", "Energies are from the valence-band top, and states are counted down to −12 eV, or −17 for Cl 3p. A shell may have gaps between its marks, so its centre is a mean and needn't be a level. Weight in a distant band can pull a mark far out, and the centre too.", "The U lowers the filled states of the shell that it acts on and raises the empty ones, so these figures depend on its size.", "The shares of the highest filled and the lowest empty state are means over any states that are degenerate with them. Those within 0.3 eV can differ, since a flatter band nearby can outweigh that state.", "The rest of the states lies in shells that aren't named, such as most elements' outer s, or in no orbital, as between the atoms. Most metals' empty p shells aren't projected on, so their neighbours' counts and shares take in part of that weight.", "The remaining notes are on the crystal's structure and ground state.", "In our tests on five chlorides and bromides, the gap in r²SCAN with a U was up to 1.5 eV too narrow.", "r²SCAN+U+rVV10 can choose the wrong magnetic order, or give one to a crystal that really has none."], "caution": "The crystal's structure or ground state is in some doubt; see the notes after the results.", "values": {"filled_shells": {"Co 3d": {"electrons_per_atom": 7.2, "centre_eV": -3.73, "lower_mark_eV": -5.6, "upper_mark_eV": -1.3}, "Fe 3d": {"electrons_per_atom": 6.2, "centre_eV": -3.71, "lower_mark_eV": -5.4, "upper_mark_eV": -0.6}, "Cl 3p": {"electrons_per_atom": 5.6, "centre_eV": -2.89, "lower_mark_eV": -4.9, "upper_mark_eV": -1.4}}, "shares_within_0.3_eV_of_the_valence_band_top_percent": {"Fe 3d": 76, "Cl 3p": 21, "Co 3d": 2, "the rest": 2}, "shares_within_0.3_eV_of_the_conduction_band_bottom_percent": {"Co 3d": 82, "Cl 3p": 9, "Fe 3d": 4, "the rest": 5}, "shares_of_the_highest_filled_state_percent": {"Fe 3d": 67, "Cl 3p": 29, "Co 3d": 3, "the rest": 1}, "shares_of_the_lowest_empty_state_percent": {"Co 3d": 87, "Cl 3p": 7, "the rest": 6}, "other_spins_edge_below_the_valence_band_top_eV": 0.66, "other_spins_edge_above_the_conduction_band_bottom_eV": 0.27, "top_and_bottom_have_opposite_spins": true}, "structure": {"cell": {"a": 5.231, "c": 10.779}, "sites": [["Co", "2e", 0, 0, 0], ["Fe", "2b", 0.5, 0, 0.25], ["Cl", "8n", 0.2533, 0.2505, 0.6217]], "relaxed_in": "r²SCAN+U+rVV10 (U = 2.3 eV on Co and 2.5 eV on Fe)", "starting_structure": "a calculated one from the Alexandria database"}, "ground_state": {"method": "r²SCAN+U+rVV10", "program": "our DFT code", "energy_above_hull_meV_per_atom": 84, "magnetic_order": "ferrimagnetic"}, "notes_on_the_results": {"notes": ["The remaining notes are on the crystal's structure and ground state.", "The electrons with a U may settle in several states, and this is the lowest that a search found in this cell."]}, "run_times": {"this_property": ["Our DFT code, r²SCAN+U+rVV10 single point with density of states (12 atoms, 75 k-points, 726-point k-mesh for the density of states, spin-polarised): 93 s on 16 vCPUs (Intel Xeon)."]}}